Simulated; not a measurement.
{"title": "SF₄ breaking its S–F bond, on bare monoclinic HfO₂(001)", "sort": "an etchant's dissociation", "process": "chemical etching, by neutral molecules or atoms in a vacuum, with no ions, light or solvent", "equation": "the surface + SF₄(g) → F (on 1 Hf) + F (on 2 Hf) + SF₂ (on 1 O), with the surface's Hf87–O90 parted", "notation": "A star marks an atom that is bound to the rest of the solid, a dot a dangling bond, and (g) one molecule or atom in the gas.", "surface": "bare monoclinic HfO₂(001).", "molecules": ["SF₄, sulfur tetrafluoride"], "series": [{"series": "A molecule breaks one of its bonds on a bare surface (the surface: bare monoclinic HfO₂(001))", "what_changes": "the etchant", "here": "SF₄"}, {"series": "A molecule breaks one of its bonds on a bare surface (the etchant: SF₄)", "what_changes": "the surface and its site", "here": "bare monoclinic HfO₂(001)"}], "method": {"slab": "The slab was cut from the bulk crystal, with 4 trilayers, of which the lowest is held. Its back is bare and relaxed. For this record DFT relaxed all but the 24 held atoms of the slab's 96 (Hf₃₂O₆₄), in a periodic cell of 10.18 by 10.37 Å at 90° (1.06 nm²) that is 27.5 Å high.", "dft": "Plane-wave PAW DFT, with a cutoff of 570 eV (around which the plane waves fade out), the Γ point alone, Gaussian smearing of 0.01 eV and a dipole correction. Each gas is one molecule in a box, at the same cutoff. Structures were converged on r²SCAN+rVV10's own forces, to 0.03 eV/Å unless a doubt says otherwise, by our optimiser, in which a learned potential only chooses the next point. Each energy is then a single point with a search for lower electronic states, magnetic ones included. The values in HSE06-D3(BJ), rev-vdW-DF2, RPBE and ωB97M-V are such single points on r²SCAN+rVV10's structures, and not those methods' own minima or saddles. RPBE has no dispersion term, so can put a state that dispersion binds, as it does a large adsorbed molecule, far too high.", "search": "Paths were searched with the potential PET-MAD (PET-MAD-S 1.6, learned from r²SCAN without spin), with D3(BJ) added. From 16 choices of reacting atoms it relaxed 80 poses with the bonds half made, tried to climb from 16 of them to saddles, and drove the bonds from 10 other starts, and found 7 paths, repeats included. One of the lowest paths was then tried in DFT. A lower path, or another reaction altogether, may exist. Any barrier between the gas and the path's start wasn't searched for in DFT. Beside those counts, a second search from 40 new starts, with another learned potential, offered DFT no further path. The lowest product was sought from poses of the whole gas, and then by 653 relaxations in another learned potential, with the fragments set down at random sites or as in like cases' products. DFT relaxed 8 of the forms that those searches gave. The times that are listed leave out those searches' runs on the potentials.", "zero_point_terms": "They are harmonic, from the vibrations of 14 atoms at and around the reacting bonds, with all the others held."}, "known_errors": ["This sort of step hasn't been checked against measurements. Where 17 saddles from the same search were set against experiments, mostly for small molecules on silicon and metals, r²SCAN+rVV10's energy from the gas was off by 0.38 eV on average (70% of their mean size), and too low in 16.", "In a random 44 steps with a whole barrier, a harder search from another seed moved that by a mean 0.04 eV (3%), and lowered no highest saddle by over 0.05 eV, but in two it found only a barrier 0.3 or 0.5 eV (5 or 48%) higher. Of eight with a partial or stray path, it lowered one by 1.05 eV (75% of those barriers' mean). Of 11 with no barrier, it gave a saddle in one. ", "Energies are electronic ones, extrapolated to no smearing, with no zero-point, thermal or entropy terms and no spin–orbit coupling. They hold for this slab and coverage, and the slab's size wasn't varied for this case."], "doubts": ["Some of these results are doubtful; see the notes after them."], "reacting_bonds": {"mechanism_searched": "One S–F bond parts. The halves were drawn towards open atoms of the surface, but are free to end anywhere, or to part further.", "site_and_mechanism": "with F drawn to Hf and S to O", "bonds_to_break": ["F100–S97"], "pairs_that_the_search_drew_together": ["Hf85–F100", "O90–S97"]}, "outcome": "No barrier was found along this path. DFT followed it downhill to the reacted state. It starts 0.28 eV below the reactants apart, with the gas's nearest atom 3.3 Å from one of the surface's. The lowest product found with no other bond of the gas parted is F (on 2 Hf) + SF₃ (on 2 Hf and 1 O). At another site the product's fragments didn't hold, but parted further as DFT relaxed them, for a reaction energy of -5.32 eV in r²SCAN+rVV10.", "values": [{"quantity": "barrier from the path's start to its end", "definition": "No saddle was found, in r²SCAN+rVV10. The other methods didn't test that.", "eV": {"r²SCAN+rVV10": 0.0}}, {"quantity": "reaction energy", "definition": "The energy of the path's end less that of the reactants apart. It's negative where the step releases energy. The product is the minimum in which this path ends, and may not be the lowest.", "eV": {"r²SCAN+rVV10": -4.96, "HSE06-D3(BJ)": -4.93, "rev-vdW-DF2": -4.42, "RPBE": -3.64, "ωB97M-V": -5.06}, "agreement": "The slab's 4 methods with dispersion agree on the sign, and span 0.64 eV, or 13% of r²SCAN+rVV10's value. RPBE, without dispersion, has the same sign as r²SCAN+rVV10.", "zero_point_term_to_add_eV": {"r²SCAN+rVV10": 0.03}}, {"quantity": "reaction energy to the lowest product found, with no further reaction", "definition": "The energy of the same bond's splitting, to the lowest product of a separate search over sites and conformers, which a learned potential proposed and DFT relaxed. No path to that product was calculated. This case's series take this value. In it S97 is bonded to O90, F99, F101, F100 and Hf87; F98 is bonded to Hf87 and Hf84. The lowest product also has O67–Hf86 formed, which its energy includes. The path's own product is lower, but has reacted further.", "eV": {"r²SCAN+rVV10": -4.01, "HSE06-D3(BJ)": -3.78, "rev-vdW-DF2": -3.39, "RPBE": -2.15, "ωB97M-V": -3.96}, "agreement": "The slab's 4 methods with dispersion agree on the sign, and span 0.62 eV, or 15% of r²SCAN+rVV10's value. RPBE, without dispersion, has the same sign as r²SCAN+rVV10."}], "states": {"about": "All of these are r²SCAN+rVV10's, unless a key names another method. An atom's number is its place in the cell, and a bonded neighbour is any atom within about 1.3 times the sum of the covalent radii, which at a saddle can be a mere contact. Energies count from the surface before the step, with any arriving gas far away. A slab's gap and edges are those of the whole thin slab at its k-points, surface states and underside included, so they aren't the material's own. Where a molecule has no bound empty level, its LUMO is a state of its box. The dipole is the whole cell's, and is positive where its positive end is on top.", "in_order": [{"state": "the surface before the step", "is": "a minimum", "bonded_neighbours_Å": {"Hf85": "O77 1.95, O93 1.98, O74 2.06, O92 2.08, O69 2.26", "O90": "Hf82 1.99, Hf87 2.08"}, "bader_charges_e": {"Hf85": 2.65, "O90": -1.32}, "gap_eV": {"r²SCAN+rVV10": 4.24, "HSE06-D3(BJ)": 5.33}, "band_edges_from_the_vacuum_eV": {"r²SCAN+rVV10": {"highest_filled": -7.39, "lowest_empty": -3.15}, "HSE06-D3(BJ)": {"highest_filled": -8.09, "lowest_empty": -2.75}}, "dipole_e_Å": 0.0}, {"state": "the arriving gas", "is": "a molecule of SF₄", "lengths_Å": {"F100–S97": 1.66}, "bonded_neighbours_Å": {"S97": "F98 1.56, F99 1.56, F101 1.66, F100 1.66", "F100": "S97 1.66"}, "bader_charges_e": {"S97": 2.69, "F100": -0.66}, "homo_lumo_gap_eV": {"r²SCAN+rVV10": 5.69, "HSE06-D3(BJ)": 7.04}}, {"state": "the path's start", "is": "no minimum, but the point from which DFT's free relaxation began, as the potential's search placed it", "energy_eV": -0.28, "lengths_Å": {"F100–S97": 1.69, "Hf85–F100": 3.69, "O90–S97": 3.49}}, {"state": "the path's end", "is": "a minimum", "energy_eV": -4.96, "lengths_Å": {"F100–S97": 2.91, "Hf85–F100": 2.19, "O90–S97": 1.45}, "bonded_neighbours_Å": {"Hf85": "O93 2.02, O77 2.03, O92 2.09, O74 2.13, O69 2.23, F100 2.19", "O90": "S97 1.45, Hf82 2.38", "S97": "O90 1.45, F98 1.57, F99 1.58", "F100": "Hf82 2.08, Hf85 2.19"}, "bader_charges_e": {"Hf85": 2.73, "O90": -1.37, "S97": 2.76, "F100": -0.78, "sum over the atoms from the gas": -0.14}, "gap_eV": {"r²SCAN+rVV10": 4.23, "HSE06-D3(BJ)": 5.32}, "dipole_e_Å": 0.1, "other_bonds_since_the_reactants": "Hf82–F100 and Hf87–F101 formed, and Hf87–O90 and S97–F101 parted"}]}, "structures": {"about": "Positions in Å of the reacting groups and the atoms that hold them, with the vacuum along +z. The minima and saddles are r²SCAN+rVV10's. The slab is periodic in its plane, so two bonded atoms may be printed a cell apart.", "the path's start": "O69 2.84 1.23 13.36; O74 3.13 -1.28 13.97; O77 5.21 1.53 14.29; Hf82 1.57 -2.38 14.86; Hf85 3.95 0.26 15.08; Hf87 9.05 0.25 15.05; O90 0.38 -1.02 15.72; O92 5.48 -1.01 15.68; O93 2.71 1.54 15.95; S97 1.10 -0.34 19.06; F98 1.92 0.23 20.27; F99 0.97 -1.84 19.48; F100 2.57 -0.74 18.35; F101 -0.28 -0.05 19.94", "the path's end": "O69 2.80 1.16 13.36; O74 3.31 -1.40 13.75; O77 5.13 1.56 14.30; Hf82 1.96 -2.73 14.80; Hf85 3.85 0.18 15.07; Hf87 8.79 0.46 15.12; O90 0.58 -3.01 16.72; O92 5.49 -0.99 15.60; O93 2.73 1.63 15.92; S97 0.58 -2.32 17.99; F98 -0.89 -2.47 18.51; F99 1.15 -3.41 18.99; F100 2.39 -1.12 16.05; F101 -0.53 -0.51 16.57"}, "notes_on_the_results": {"doubts": ["By the path's end, S97–F101 parted too. The search didn't ask for that, and the energies include it."]}, "run_times": ["search for the step's paths with the learned potential PET-MAD and D3(BJ) (101 atoms): 3,351 s on 16 vCPUs (AMD EPYC).", "starts for a second search with the learned potential PET-MAD and D3(BJ) (101 atoms): 422 s on 8 vCPUs (AMD EPYC).", "searches for saddles and their ends with a learned potential, and not DFT (101 atoms): 137 s on one shared H100.", "r²SCAN+rVV10 relaxation, with the learned potential PET-MAD choosing the steps, 9 runs (96 to 101 atoms): 41 to 367 s each on 16 vCPUs (AMD EPYC, AMD EPYC 9755, Intel Xeon 6975P-C).", "r²SCAN+rVV10 single point, with a search for lower electronic states, 11 runs (96 to 101 atoms): 110 to 433 s each on 16 vCPUs (AMD EPYC, AMD EPYC 9755, Intel Xeon, Intel Xeon Platinum 8488C).", "r²SCAN+rVV10 relaxation of a molecule in the DFT code, with the learned potential PET-MAD choosing the steps (5 atoms): 26 s on 8 vCPUs (AMD EPYC).", "r²SCAN+rVV10 single point of a molecule in the DFT code, with a search for lower electronic states (5 atoms): 24 s on 8 vCPUs (AMD EPYC).", "r²SCAN+rVV10 search for saddles and their ends in the DFT code, with the learned potential PET-MAD choosing the steps (101 atoms): 338 s on 16 vCPUs (AMD EPYC).", "rev-vdW-DF2 single point, with a search for lower electronic states, 3 runs (96 to 101 atoms): 50 to 107 s each on 16 vCPUs (AMD EPYC, Intel Xeon, Intel Xeon 6975P-C).", "RPBE single point, with a search for lower electronic states, 3 runs (96 to 101 atoms): 38 to 81 s each on 16 vCPUs (AMD EPYC, Intel Xeon, Intel Xeon 6975P-C).", "HSE06-D3(BJ) single point, with a search for lower electronic states (101 atoms): 19 s on one H100.", "ωB97M-V single point, with a search for lower electronic states (101 atoms): 42 s on one H100.", "rev-vdW-DF2 single point of a molecule in the DFT code, with a search for lower electronic states (5 atoms): 17 s on 8 vCPUs (AMD EPYC).", "RPBE single point of a molecule in the DFT code, with a search for lower electronic states (5 atoms): 8 s on 8 vCPUs (AMD EPYC).", "HSE06-D3(BJ) single point of a molecule in the DFT code, with a search for lower electronic states (5 atoms): 17 s on 8 vCPUs (AMD EPYC).", "ωB97M-V single point of a molecule in the DFT code, with a search for lower electronic states (5 atoms): 55 s on 8 vCPUs (AMD EPYC).", "HSE06-D3(BJ) single point, with a search for lower electronic states, 2 runs (96 to 101 atoms): 16 to 24 s each on one H200.", "ωB97M-V single point, with a search for lower electronic states, 2 runs (96 to 101 atoms): 36 to 40 s each on one H200.", "r²SCAN+rVV10 force constants by finite differences in the DFT code, 2 runs (96 to 101 atoms): 359 to 835 s each on 16 vCPUs (AMD EPYC).", "r²SCAN+rVV10 force constants by finite differences in the DFT code (5 atoms): 89 s on 8 vCPUs (AMD EPYC)."]}